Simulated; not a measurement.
{"formula": "BaSnSiSe4", "space_group": "P2_1/m", "property": "infrared spectrum", "method": {"name": "r²SCAN+rVV10, from the harmonic vibrations at Γ and the Born charges, with the response to a field in r²SCAN", "program": "dft", "known_error": "In our tests of r²SCAN on 200 measured infrared and Raman lines of 41 crystals, half of the frequencies were within 1.6% and nine in ten within 7%, soft ones worst, but no intensity was compared with a measurement."}, "notes": ["By symmetry, the optical modes are 13Ag + 8Bg, seen in Raman spectra alone; and 7Au + 11Bu, seen in infrared spectra alone.", "Only a few kinds of bond are examined in naming a mode's motion, so it may also stretch others.", "The lines are at their harmonic, transverse frequencies, and a negative one is imaginary. Stability away from Γ wasn't calculated. Intensities are areas, averaged over directions and for a mole of the formula as it's written. A relative one has the largest as 100, and is null where symmetry forbids the line. Brackets give the direction of the field that is absorbed. Only the main shares of the kinetic energy are given.", "The values leave out spin–orbit coupling.", "The remaining notes are on the crystal's structure and ground state.", "The gap in r²SCAN+rVV10 is typically 20 to 30% too narrow, by our tests."], "caution": "Some of these results are doubtful; see the notes after them.", "values": {"infrared_active_lines": 18, "strongest_line_cm-1": null, "as_calculated_for_the_unstable_structure": {"strongest_line_cm-1": 424, "its_intensity_km_per_mol": 354, "total_intensity_km_per_mol": 1880, "highest_polar_longitudinal_frequency_cm-1": 449, "lines": [{"frequency_cm-1": -36, "symmetry": "Au (∥ b)", "relative_intensity": 29, "raman_active": false, "kinetic_energy": "Se 64%, Sn 35%"}, {"frequency_cm-1": 11, "symmetry": "Bg", "relative_intensity": null, "raman_active": true, "kinetic_energy": "Sn 72%, Se 20%"}, {"frequency_cm-1": 46, "symmetry": "Ag", "relative_intensity": null, "raman_active": true, "kinetic_energy": "Se 49%, Ba 34%, Sn 15%"}, {"frequency_cm-1": 49, "symmetry": "Au (∥ b)", "relative_intensity": 1, "raman_active": false, "kinetic_energy": "Ba 51%, Se 35%"}, {"frequency_cm-1": 53, "symmetry": "Ag", "relative_intensity": null, "raman_active": true, "kinetic_energy": "Sn 54%, Se 25%, Ba 17%", "motion": "stretches Sn–Se"}, {"frequency_cm-1": 59, "symmetry": "Bg", "relative_intensity": null, "raman_active": true, "kinetic_energy": "Se 83%", "motion": "shifts SiSe₄ groups"}, {"frequency_cm-1": 60, "symmetry": "Bu (⊥ b)", "relative_intensity": 1, "raman_active": false, "kinetic_energy": "Ba 40%, Sn 39%, Se 21%"}, {"frequency_cm-1": 63, "symmetry": "Ag", "relative_intensity": null, "raman_active": true, "kinetic_energy": "Sn 62%, Se 30%"}, {"frequency_cm-1": 65, "symmetry": "Bg", "relative_intensity": null, "raman_active": true, "kinetic_energy": "Ba 52%, Se 38%"}, {"frequency_cm-1": 67, "symmetry": "Au (∥ b)", "relative_intensity": 2, "raman_active": false, "kinetic_energy": "Se 73%, Sn 20%", "motion": "turns SiSe₄ groups"}, {"frequency_cm-1": 72, "symmetry": "Bu (⊥ b)", "relative_intensity": 51, "raman_active": false, "kinetic_energy": "Se 65%, Ba 22%", "motion": "stretches Sn–Se"}, {"frequency_cm-1": 76, "symmetry": "Ag", "relative_intensity": null, "raman_active": true, "kinetic_energy": "Se 61%, Ba 30%"}, {"frequency_cm-1": 78, "symmetry": "Bg", "relative_intensity": null, "raman_active": true, "kinetic_energy": "Se 80%"}, {"frequency_cm-1": 79, "symmetry": "Ag", "relative_intensity": null, "raman_active": true, "kinetic_energy": "Ba 54%, Se 28%, Sn 18%"}, {"frequency_cm-1": 89, "symmetry": "Bu (⊥ b)", "relative_intensity": 25, "raman_active": false, "kinetic_energy": "Sn 47%, Se 35%"}, {"frequency_cm-1": 94, "symmetry": "Ag", "relative_intensity": null, "raman_active": true, "kinetic_energy": "Se 62%, Ba 19%", "motion": "shifts SiSe₄ groups"}, {"frequency_cm-1": 97, "symmetry": "Au (∥ b)", "relative_intensity": 26, "raman_active": false, "kinetic_energy": "Se 75%, Ba 17%"}, {"frequency_cm-1": 98, "symmetry": "Bg", "relative_intensity": null, "raman_active": true, "kinetic_energy": "Se 80%"}, {"frequency_cm-1": 110, "symmetry": "Bu (⊥ b)", "relative_intensity": 47, "raman_active": false, "kinetic_energy": "Ba 41%, Se 30%, Sn 27%"}, {"frequency_cm-1": 112, "symmetry": "Ag", "relative_intensity": null, "raman_active": true, "kinetic_energy": "Se 60%, Ba 29%"}, {"frequency_cm-1": 115, "symmetry": "Au (∥ b)", "relative_intensity": 22, "raman_active": false, "kinetic_energy": "Se 93%", "motion": "stretches Sn–Se"}, {"frequency_cm-1": 116, "symmetry": "Bu (⊥ b)", "relative_intensity": 34, "raman_active": false, "kinetic_energy": "Se 56%, Ba 30%"}, {"frequency_cm-1": 119, "symmetry": "Bg", "relative_intensity": null, "raman_active": true, "kinetic_energy": "Se 94%", "motion": "stretches Sn–Se"}, {"frequency_cm-1": 130, "symmetry": "Au (∥ b)", "relative_intensity": 7, "raman_active": false, "kinetic_energy": "Se 90%", "motion": "bends SiSe₄ groups"}, {"frequency_cm-1": 130, "symmetry": "Bg", "relative_intensity": null, "raman_active": true, "kinetic_energy": "Se 87%", "motion": "bends SiSe₄ groups"}, {"frequency_cm-1": 138, "symmetry": "Bu (⊥ b)", "relative_intensity": 11, "raman_active": false, "kinetic_energy": "Se 79%", "motion": "bends SiSe₄ groups"}, {"frequency_cm-1": 138, "symmetry": "Ag", "relative_intensity": null, "raman_active": true, "kinetic_energy": "Se 77%, Sn 22%", "motion": "stretches Sn–Se"}, {"frequency_cm-1": 153, "symmetry": "Bu (⊥ b)", "relative_intensity": 12, "raman_active": false, "kinetic_energy": "Se 88%", "motion": "bends SiSe₄ groups"}, {"frequency_cm-1": 155, "symmetry": "Ag", "relative_intensity": null, "raman_active": true, "kinetic_energy": "Se 84%", "motion": "bends SiSe₄ groups"}, {"frequency_cm-1": 173, "symmetry": "Ag", "relative_intensity": null, "raman_active": true, "kinetic_energy": "Se 91%", "motion": "bends SiSe₄ groups"}, {"frequency_cm-1": 174, "symmetry": "Bu (⊥ b)", "relative_intensity": 7, "raman_active": false, "kinetic_energy": "Se 90%", "motion": "bends SiSe₄ groups"}, {"frequency_cm-1": 233, "symmetry": "Ag", "relative_intensity": null, "raman_active": true, "kinetic_energy": "Se 100%", "motion": "stretches Si–Se symmetrically"}, {"frequency_cm-1": 235, "symmetry": "Bu (⊥ b)", "relative_intensity": 6, "raman_active": false, "kinetic_energy": "Se 99%", "motion": "stretches Si–Se symmetrically"}, {"frequency_cm-1": 411, "symmetry": "Ag", "relative_intensity": null, "raman_active": true, "kinetic_energy": "Si 83%, Se 17%", "motion": "stretches Si–Se antisymmetrically"}, {"frequency_cm-1": 415, "symmetry": "Bu (⊥ b)", "relative_intensity": 60, "raman_active": false, "kinetic_energy": "Si 83%, Se 16%", "motion": "stretches Si–Se antisymmetrically"}, {"frequency_cm-1": 423, "symmetry": "Bg", "relative_intensity": null, "raman_active": true, "kinetic_energy": "Si 82%, Se 17%", "motion": "stretches Si–Se antisymmetrically"}, {"frequency_cm-1": 424, "symmetry": "Au (∥ b)", "relative_intensity": 100, "raman_active": false, "kinetic_energy": "Si 83%, Se 17%", "motion": "stretches Si–Se antisymmetrically"}, {"frequency_cm-1": 432, "symmetry": "Ag", "relative_intensity": null, "raman_active": true, "kinetic_energy": "Si 83%, Se 16%", "motion": "stretches Si–Se antisymmetrically"}, {"frequency_cm-1": 434, "symmetry": "Bu (⊥ b)", "relative_intensity": 91, "raman_active": false, "kinetic_energy": "Si 83%, Se 16%", "motion": "stretches Si–Se antisymmetrically"}]}}, "structure": {"cell": {"a": 6.923, "b": 6.949, "c": 8.796, "beta": 108.84}, "sites": [["Ba", "2e", 0.2273, 0.25, 0.4376], ["Sn", "2e", 0.261, 0.25, 0.9738], ["Si", "2e", 0.7166, 0.25, 0.8062], ["Se", "2e", 0.9061, 0.25, 0.639], ["Se", "2e", 0.9095, 0.25, 0.0704], ["Se", "4f", 0.4918, 0.0087, 0.2456]], "relaxed_in": "r²SCAN+rVV10", "starting_structure": "a calculated one from the Alexandria database"}, "ground_state": {"method": "r²SCAN+rVV10", "program": "dft", "energy_above_hull_meV_per_atom": 28, "magnetic_order": "none"}, "notes_on_the_results": {"notes": ["The second strongest line, at 434 cm⁻¹, is 91% as strong as the strongest, so a small error could make them change places. No line or strength counts as a value, since the structure is unstable.", "The Born charges, as means over directions and each element's atoms, are 2.99 for Ba, 3.51 for Sn, 2.34 for Si and −2.21 for Se. A line's dipole needn't follow from the mean Born charges, since their principal values run from 2.47 to 3.88 for Ba, from 1.68 to 2.72 for Si and from −2.99 to −1.62 for Se.", "An imaginary frequency means that in r²SCAN+rVV10 the crystal would distort along that vibration. Moving the atoms along the vibration at 36i cm⁻¹ would lower the space group to P2_1."]}, "run_times": {"this_property": ["r²SCAN+rVV10 finite-difference Γ-point phonons with their ground state (14 atoms, 36 k-points): 2.0 min on 16 vCPUs (Intel Xeon).", "r²SCAN DFPT permittivity and Born charges with their ground state (14 atoms, 36 k-points, further k-points of its own for the field's response): 80 s on 16 vCPUs (Intel Xeon).", "Together these used 53 vCPU-minutes."]}}